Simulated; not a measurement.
{"formula": "Y4ZnN3", "space_group": "P6_3/mmc", "property": "electric field gradients and quadrupole couplings", "method": {"name": "r²SCAN", "program": "dft", "known_error": "In our tests on 74 crystals, none a known magnet or with a U, 83 quadrupole couplings lay typically 10% from the measured ones, but small ones can be far off, and in four salts with nearly degenerate d orbitals Fe's Mössbauer splittings were mostly 1.6 to 3 times too large."}, "notes": ["The gradients are for atoms at rest. Vzz is the tensor's principal value of largest size. A coupling is the size of eQVzz/h, for the isotope's tabulated quadrupole moment Q (Stone, IAEA, INDC(NDS)-0833, 2021). A site's number counts its element's sites in the structure's order.", "The gradients are those of the magnetic state, whose order, uneven filling of the orbitals or slight distortion can give a site a gradient or an asymmetry that the structure's symmetry forbids. Where it makes a site's atoms differ, the largest is given. An NQR line leaves out the hyperfine field of that order, which would split it."], "caution": "Some of these results are doubtful; see the notes after them.", "values": {"sites": {"Y1": {"Vzz_1e21_V_per_m2": -0.08, "asymmetry": 0.0}, "Y2": {"Vzz_1e21_V_per_m2": -0.05, "asymmetry": 0.0}, "Zn": {"Vzz_1e21_V_per_m2": -7.81, "asymmetry": 0.0, "isotope": "67Zn", "quadrupole_coupling_size_MHz": 23.0, "highest_NQR_line_MHz": 6.91}, "N1": {"Vzz_1e21_V_per_m2": 0.39, "asymmetry": 0.0, "Vzz_axis": "along c", "isotope": "14N", "quadrupole_coupling_size_MHz": 0.193, "highest_NQR_line_MHz": 0.145}, "N2": {"Vzz_1e21_V_per_m2": 0.15, "asymmetry": 0.0, "Vzz_axis": "along c", "isotope": "14N", "quadrupole_coupling_size_MHz": 0.074, "highest_NQR_line_MHz": 0.055}}}, "structure": {"cell": {"a": 3.477, "c": 26.244}, "sites": [["Y", "4e", 0, 0, 0.1582], ["Y", "4f", "1/3", "2/3", 0.0525], ["Zn", "2c", "1/3", "2/3", 0.25], ["N", "2a", 0, 0, 0], ["N", "4f", "1/3", "2/3", 0.6097]], "relaxed_in": "r²SCAN", "starting_structure": "a calculated one from the Open Quantum Materials Database"}, "ground_state": {"method": "r²SCAN", "program": "dft", "energy_above_hull_meV_per_atom": 97, "magnetic_order": "ferromagnetic", "kind_of_order_is_decided_in_this_method": false}, "notes_on_the_results": {"notes": ["By Löwdin's projections, N1's p orbital along the axis of Vzz holds 1.41 electrons, and the two across it 1.43 each on average; N2's p orbital along the axis of Vzz holds 1.42 electrons, and the two across it 1.42 each on average. These counts move charge from anions to cations, so they compare only between sites with like neighbours, and to about 0.03 electron. In our tests an imbalance of under 0.2 electron followed the gradient poorly.", "At Y1, Y2 and Zn, a coarser mesh of k-points may change the gradient by up to a quarter, or by 0.04 × 10²¹ V/m² where it is small.", "The remaining notes are on the crystal's structure and ground state.", "The magnetic order is undecided, since no order with opposed spins was tried. DFT often gives a metal weak moments that the real one lacks, so this one's may not be real."]}, "run_times": {"this_property": ["r²SCAN single point with electric field gradients, 2 runs (16 atoms, spin-polarised): 29 s (392 k-points) and 36 s (972 k-points) on 16 vCPUs (AMD EPYC).", "r²SCAN single point (16 atoms, 392 k-points, spin-polarised): 35 s on 16 vCPUs (AMD EPYC).", "Together these used 27 vCPU-minutes."]}}